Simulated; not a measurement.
{"material": "amorphous SiO₂/largely crystalline HfO₂ with an oxide layer of 75% Sc and 25% Mo", "family": "dipole layers between amorphous silica and largely crystalline hafnia", "design": {"dopant": "Sc", "codopant": "Mo", "share": 25}, "added_cations_1e14_per_cm2": {"Mo": 1.81, "Sc": 5.44}, "method": "Learned potentials made this structure. NEP89 quenched the two films, and PET-MAD relaxed them, and then, with every mass set to 25 u, melted the middle of the stack at 5000 K, held it at 3200 K for 4.5 ps, cooled it to 1400 K in 9 ps and then to 100 K, and relaxed it. r²SCAN at 500 eV (PAW, Γ point, dipole correction) then relaxed it for up to 12 steps, towards 0.12 eV/Å. Atoms tagged 0 stayed where the potentials put them, and those tagged 2 moved as one body. The undoped stacks' and crystalline oxides' values were calculated beforehand in the DFT code, with the same PAW files. A threshold shift is the vacuum step of a blank, which is the same stack with a layer of HfO₂, less this stack's.", "check_against_measurements": "This method missed its check: for six elements, differences between mean shifts were 0.32 V off, where 0.25 was allowed and predicting no change gives 0.44. That supports a large change's direction, and not its size. The other quantities are unchecked. No measured shift was compared for Mo. Measured with Sc alone, in other stacks: −0.05 V for a whole film of its oxide, with fixed charge taken out (Adachi et al., ECS Transactions 11(4), 157, 2007).", "limits": "There is no silicon channel, gate metal or fixed charge, and the layer was put at the interface by hand. The potentials have no explicit long-range electrostatics. PET-MAD's energies favour large dipoles more than r²SCAN's do, so it probably exaggerates differences between layers. The slab's free faces can set its gap. The melt's height is fixed by an assumed volume for each oxide, which the added thickness mostly repeats.", "note": "This is one small glass. Its step scatters from glass to glass by 0.6 to 1.2 V, depending on the layer, so only the mean of many is a prediction. A state's shares are as the DFT code divides it among the atoms, and another division would give other shares.", "zero_of_the_shifts": "The blank only adds HfO₂ to HfO₂, which should shift nothing, yet its vacuum step lies 0.26 ± 0.05 V from that of the stack with no layer, for an unknown cause. So the zero of these shifts is unsure by about that much, and those from the blank were mostly more negative than the measured ones. This layer's mean shift is negative from the blank and positive from the stack with no layer, so the calculation doesn't show which way it moves a threshold.", "threshold_shift_of_all_cells_V": {"mean": -0.052, "standard_error": 0.078, "cells": 125, "mean_from_the_stack_with_no_layer": 0.204}, "r2SCAN": {"vacuum_step_hafnia_less_silica_eV": -2.295, "slab_gap_eV": 2.119, "highest_filled_state_shares": {"O": 0.96, "Si": 0.02, "Hf": 0.0, "Mo": 0.0, "Sc": 0.02}, "lowest_empty_state_shares": {"O": 0.39, "Si": 0.0, "Hf": 0.04, "Mo": 0.57, "Sc": 0.01}, "threshold_shift_V": 0.473, "largest_force_left_eV_per_angstrom": 0.093, "dopants": {"Mo": {"effective_coordination_number": 4.2, "oxygen_bond_angstrom": 1.796, "share_of_its_oxygens_on_Si": 0.11, "share_of_its_oxygens_on_Hf": 0.56}, "Sc": {"effective_coordination_number": 4.6, "oxygen_bond_angstrom": 2.062, "share_of_its_oxygens_on_Si": 0.41, "share_of_its_oxygens_on_Hf": 0.52}}, "Si_O_Si_bridges": 41, "oxygens_on_one_Si": 14, "O_O_bonds": 0}, "structure_from_the_learned_potentials": {"cell_angstrom": [10.5, 10.5, 29.0], "elements": "O O Si O O O O O O Si Si Si Si O O Si O Si O O O Si Si O O Si O O Si O O O O Si O Si Si O O Si O O O O O O O O Si O O O Si O O O O Si Si Si Si O Si Si O O O O O Si O O Hf O O Hf O Hf Hf O O O Hf Hf O O Hf O Hf O Hf O O O Hf O Hf O O O O O Hf O O O O O O O O O O O O O O O O Hf O O Hf Hf O O O Hf O O Hf Hf O O O Hf O O Hf Hf O Hf Hf Hf Mo Mo O O O Sc Sc O O O O Sc O O Sc Sc O O O O O O Sc", "tags": "11001001010010001110111011101010100111100110100101100101011000010011101021212121212121112222221211111221222211121111211111121122221122221221212211111111111111111111111", "positions_angstrom": [[9.664, 4.563, 9.98], [4.353, 8.538, 9.876], [0.344, 5.976, 6.159], [9.718, 9.804, 5.348], [4.935, 2.148, 10.287], [4.152, 6.838, 7.846], [7.251, 0.693, 5.232], [9.048, 3.067, 12.082], [0.529, 8.757, 7.466], [6.893, 10.11, 11.256], [0.458, 9.596, 8.839], [3.5, 6.407, 6.419], [4.501, 5.714, 11.65], [6.832, 5.11, 6.709], [0.654, 3.058, 7.891], [5.507, 4.121, 6.578], [6.786, 10.36, 9.684], [9.327, 8.568, 10.981], [7.717, 5.786, 8.995], [6.113, 8.684, 7.852], [2.653, 2.121, 9.211], [5.592, 3.502, 9.692], [8.654, 5.768, 10.318], [4.323, 5.068, 5.962], [10.33, 8.478, 12.268], [4.053, 9.405, 11.216], [4.359, 4.846, 13.021], [5.189, 3.599, 8.086], [1.07, 2.056, 9.041], [5.562, 2.706, 5.706], [7.958, 5.699, 11.752], [8.28, 10.356, 7.435], [7.609, 0.921, 11.827], [6.818, 10.139, 8.119], [4.544, 0.043, 5.316], [3.401, 1.818, 10.617], [7.132, 3.139, 14.609], [5.451, 9.823, 11.926], [9.58, 9.6, 9.773], [5.759, 1.071, 5.869], [3.595, 9.379, 7.466], [2.93, 6.004, 11.261], [7.103, 3.201, 10.335], [9.48, 6.137, 7.089], [2.864, 2.688, 11.824], [8.721, 3.647, 7.44], [3.735, 7.748, 5.457], [1.428, 8.72, 9.849], [0.486, 8.895, 5.832], [0.407, 2.374, 10.473], [9.639, 7.089, 10.344], [1.92, 6.02, 6.637], [4.563, 8.34, 8.27], [0.651, 4.692, 12.046], [1.916, 9.595, 5.388], [5.091, 4.863, 10.386], [0.292, 7.362, 5.263], [2.628, 8.427, 13.898], [7.55, 2.538, 11.771], [8.717, 0.44, 5.964], [3.476, 9.358, 5.838], [0.119, 4.393, 5.68], [10.071, 3.192, 6.675], [10.26, 3.673, 11.189], [9.642, 1.796, 5.962], [0.574, 0.648, 8.462], [3.045, 8.617, 12.276], [3.24, 0.241, 10.89], [6.623, 2.888, 13.086], [8.234, 5.179, 7.576], [7.829, 8.805, 11.538], [5.866, 0.78, 7.465], [6.71, 6.089, 22.241], [6.739, 8.616, 19.823], [4.962, 7.203, 21.95], [6.562, 7.268, 18.345], [6.709, 4.716, 23.713], [5.087, 4.58, 19.628], [1.463, 3.426, 23.341], [9.29, 9.692, 15.247], [3.212, 4.717, 23.712], [1.48, 5.826, 18.089], [8.462, 8.676, 23.337], [3.293, 1.59, 18.08], [1.464, 9.931, 21.754], [3.326, 0.611, 19.966], [8.413, 4.675, 19.521], [4.853, 8.529, 17.89], [3.21, 6.089, 22.239], [3.211, 9.966, 23.713], [10.212, 0.843, 22.237], [10.211, 4.719, 23.714], [3.212, 2.276, 23.768], [6.712, 7.526, 23.766], [1.512, 9.614, 19.625], [1.463, 4.68, 21.757], [10.47, 7.193, 18.178], [10.046, 3.441, 19.646], [0.2, 2.299, 16.553], [7.278, 4.769, 14.726], [6.495, 9.798, 15.379], [8.46, 4.681, 21.758], [8.462, 3.425, 23.341], [1.655, 8.33, 18.02], [10.212, 2.277, 23.765], [3.211, 7.525, 23.764], [4.962, 1.954, 21.951], [10.212, 7.528, 23.765], [8.479, 1.126, 18.221], [9.875, 7.28, 16.222], [3.286, 8.526, 19.962], [8.46, 9.93, 21.753], [4.986, 5.968, 18.187], [10.19, 0.597, 20.144], [6.697, 0.607, 20.149], [6.935, 7.096, 16.291], [8.461, 7.205, 21.95], [10.237, 5.928, 20.049], [6.702, 5.897, 20.064], [6.7, 2.239, 17.922], [10.079, 8.698, 19.482], [6.447, 2.465, 15.905], [10.436, 1.828, 18.533], [6.711, 0.84, 22.241], [7.955, 8.981, 17.633], [1.862, 2.962, 18.687], [10.211, 9.969, 23.707], [1.463, 8.676, 23.337], [4.961, 9.927, 21.756], [1.463, 1.957, 21.95], [8.358, 9.989, 19.578], [1.343, 4.613, 19.657], [4.962, 4.678, 21.755], [6.712, 2.276, 23.767], [6.712, 9.967, 23.712], [4.962, 8.673, 23.34], [8.101, 3.933, 17.554], [8.461, 1.956, 21.95], [3.211, 0.84, 22.241], [10.431, 8.115, 14.307], [1.461, 7.206, 21.949], [5.025, 9.808, 19.64], [10.21, 6.091, 22.241], [4.962, 3.424, 23.339], [7.856, 8.786, 15.775], [10.346, 3.102, 15.043], [6.81, 3.378, 19.665], [8.24, 7.624, 14.219], [1.421, 9.406, 14.415], [6.902, 6.316, 13.219], [8.364, 5.574, 16.268], [8.478, 6.339, 18.253], [3.87, 8.491, 14.882], [1.663, 7.064, 13.711], [10.112, 4.799, 15.359], [2.464, 4.253, 12.791], [4.684, 3.108, 18.312], [1.419, 0.498, 18.214], [4.551, 9.813, 16.205], [3.246, 7.136, 18.516], [1.284, 2.951, 14.092], [5.291, 0.596, 18.007], [3.21, 5.544, 20.071], [8.693, 2.467, 14.603], [3.349, 0.795, 16.32], [5.466, 6.938, 12.063], [1.478, 7.336, 11.259]]}, "structure_after_r2SCAN": {"cell_angstrom": [10.5, 10.5, 29.0], "elements": "O O Si O O O O O O Si Si Si Si O O Si O Si O O O Si Si O O Si O O Si O O O O Si O Si Si O O Si O O O O O O O O Si O O O Si O O O O Si Si Si Si O Si Si O O O O O Si O O Hf O O Hf O Hf Hf O O O Hf Hf O O Hf O Hf O Hf O O O Hf O Hf O O O O O Hf O O O O O O O O O O O O O O O O Hf O O Hf Hf O O O Hf O O Hf Hf O O O Hf O O Hf Hf O Hf Hf Hf Mo Mo O O O Sc Sc O O O O Sc O O Sc Sc O O O O O O Sc", "tags": "11001001010010001110111011101010100111100110100101100101011000010011101021212121212121112222221211111221222211121111211111121122221122221221212211111111111111111111111", "positions_angstrom": [[9.622, 4.588, 9.906], [4.366, 8.574, 9.864], [0.344, 5.976, 6.159], [9.718, 9.804, 5.348], [4.987, 2.143, 10.256], [4.152, 6.838, 7.846], [7.251, 0.693, 5.232], [9.119, 3.177, 12.091], [0.529, 8.757, 7.466], [6.937, 10.194, 11.257], [0.458, 9.596, 8.839], [3.5, 6.407, 6.419], [4.549, 5.741, 11.62], [6.832, 5.11, 6.709], [0.654, 3.058, 7.891], [5.507, 4.121, 6.578], [6.832, 10.39, 9.682], [9.329, 8.582, 10.934], [7.661, 5.793, 8.968], [6.113, 8.684, 7.852], [2.677, 2.1, 9.17], [5.636, 3.505, 9.674], [8.622, 5.799, 10.263], [4.323, 5.068, 5.962], [10.386, 8.439, 12.165], [4.096, 9.452, 11.192], [4.358, 4.923, 13.011], [5.189, 3.599, 8.086], [1.09, 2.054, 9.024], [5.562, 2.706, 5.706], [7.974, 5.736, 11.716], [8.28, 10.356, 7.435], [7.644, 1.009, 11.846], [6.818, 10.139, 8.119], [4.544, 0.043, 5.316], [3.444, 1.847, 10.573], [7.051, 3.399, 14.542], [5.49, 9.891, 11.908], [9.588, 9.641, 9.766], [5.759, 1.071, 5.869], [3.595, 9.379, 7.466], [2.99, 6.02, 11.205], [7.162, 3.221, 10.296], [9.48, 6.137, 7.089], [2.919, 2.781, 11.735], [8.721, 3.647, 7.44], [3.735, 7.748, 5.457], [1.441, 8.719, 9.826], [0.486, 8.895, 5.832], [0.442, 2.439, 10.454], [9.563, 7.133, 10.234], [1.92, 6.02, 6.637], [4.563, 8.34, 8.27], [0.698, 4.875, 11.86], [1.916, 9.595, 5.388], [5.15, 4.855, 10.395], [0.292, 7.362, 5.263], [2.702, 8.549, 13.851], [7.604, 2.631, 11.757], [8.717, 0.44, 5.964], [3.476, 9.358, 5.838], [0.119, 4.393, 5.68], [10.071, 3.192, 6.675], [10.301, 3.768, 11.111], [9.642, 1.796, 5.962], [0.574, 0.648, 8.462], [3.115, 8.635, 12.236], [3.265, 0.284, 10.908], [6.634, 3.058, 13.01], [8.234, 5.179, 7.576], [7.865, 8.877, 11.564], [5.866, 0.78, 7.465], [6.782, 6.594, 21.984], [6.81, 9.118, 19.581], [5.034, 7.707, 21.693], [6.624, 7.722, 18.122], [6.781, 5.22, 23.456], [5.14, 5.061, 19.388], [1.535, 3.93, 23.084], [9.364, 9.918, 14.93], [3.284, 5.221, 23.455], [1.548, 6.272, 17.846], [8.534, 9.18, 23.08], [3.35, 2.043, 17.807], [1.536, 10.435, 21.498], [3.369, 1.082, 19.711], [8.468, 5.124, 19.287], [4.927, 8.972, 17.669], [3.282, 6.594, 21.982], [3.283, 10.47, 23.456], [10.284, 1.347, 21.98], [10.283, 5.223, 23.457], [3.284, 2.78, 23.511], [6.784, 8.03, 23.509], [1.561, 10.111, 19.368], [1.535, 5.184, 21.501], [10.525, 7.622, 18.011], [10.125, 3.925, 19.395], [0.242, 2.974, 16.346], [7.21, 5.028, 14.621], [6.566, 10.125, 15.052], [8.532, 5.185, 21.502], [8.534, 3.93, 23.084], [1.686, 8.788, 17.812], [10.284, 2.782, 23.508], [3.283, 8.029, 23.507], [5.034, 2.458, 21.694], [10.284, 8.033, 23.508], [8.574, 1.555, 17.97], [9.97, 7.53, 16.08], [3.346, 9.0, 19.707], [8.532, 10.434, 21.496], [5.055, 6.417, 17.939], [10.28, 1.09, 19.893], [6.763, 1.145, 19.842], [6.965, 7.473, 16.092], [8.533, 7.709, 21.693], [10.322, 6.41, 19.816], [6.756, 6.389, 19.831], [6.744, 2.62, 17.84], [10.121, 9.182, 19.261], [6.332, 2.778, 15.836], [10.507, 2.324, 18.258], [6.783, 1.344, 21.984], [8.025, 9.408, 17.372], [1.944, 3.418, 18.465], [10.283, 10.473, 23.45], [1.535, 9.18, 23.08], [5.033, 10.432, 21.499], [1.535, 2.461, 21.694], [8.44, 10.456, 19.319], [1.426, 5.072, 19.405], [5.034, 5.182, 21.499], [6.784, 2.78, 23.51], [6.784, 10.471, 23.455], [5.034, 9.178, 23.083], [8.137, 4.338, 17.357], [8.533, 2.461, 21.693], [3.283, 1.344, 21.985], [10.522, 8.231, 14.191], [1.533, 7.71, 21.692], [5.067, 10.254, 19.391], [10.282, 6.595, 21.985], [5.034, 3.929, 23.082], [7.907, 9.122, 15.526], [10.23, 3.437, 14.727], [6.868, 3.867, 19.498], [8.342, 7.767, 14.12], [1.486, 9.552, 14.27], [6.958, 6.539, 13.118], [8.409, 5.958, 16.029], [8.529, 6.762, 18.035], [3.924, 8.724, 14.855], [1.763, 7.162, 13.739], [9.999, 5.172, 14.786], [2.486, 4.346, 12.69], [4.742, 3.526, 18.169], [1.468, 0.97, 17.93], [4.636, 10.254, 15.948], [3.308, 7.612, 18.236], [1.104, 3.025, 13.765], [5.301, 1.006, 17.765], [3.278, 6.041, 19.826], [8.579, 2.674, 14.629], [3.412, 1.226, 16.053], [5.476, 7.007, 11.978], [1.52, 7.325, 11.206]]}, "run_times": ["melt and quench of 2 cells with the learned potential PET-MAD, 64 runs (167 atoms): 2,486 to 5,265 s each on 4 vCPUs (AMD EPYC, Intel Xeon).", "r²SCAN relaxation, 127 runs (167 atoms): 100 to 968 s each on 16 vCPUs (AMD EPYC, Intel Xeon).", "HSE06 single point, 4 runs (167 atoms): 435 to 449 s each on 16 vCPUs (AMD EPYC)."]}